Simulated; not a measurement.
{"formula": "LaCrF6", "space_group": "Fm-3m", "property": "magnetic ground state among collinear orders", "method": {"name": "r²SCAN+U (U = 1 eV on Cr)", "program": "dft", "known_error": "On oxides and halides with a U in our tests, it told rightly whether a magnet has a net moment or is an antiferromagnet in 158 of 184, missed measured ordered moments by 0.3 μB on average, and gave an order to 10 of 11 that really have none. Its competing phases and elements may have used one too. Put on one zero, their energies agreed within 0.13 meV per atom in nine of ten, but about one magnetic run in fifty ended in another state."}, "notes": ["The moments are spins alone, and a site's is that within a sphere whose radius is about 0.4 of its atom's shortest bond.", "In our tests on five chlorides and bromides, the gap in r²SCAN with a U was up to 1.5 eV too narrow. We have tested no fluoride, whose gap may be several eV too narrow."], "caution": "Some of these results are doubtful; see the notes after them.", "values": {"magnetic_order": "antiferromagnetic", "kind_of_order_is_decided_in_this_method": true, "net_moment_μB_per_formula_unit": 0.0, "site_moments_μB": {"Cr": [2.41, -2.41]}, "list_of_orders": [{"order": "the ground state's order (spins opposed in half of the Cr–Cr pairs at 5.99 Å)", "energy_meV_per_magnetic_atom": -0.6}, {"order": "spins opposed in 2/3 of the Cr–Cr pairs at 5.99 Å", "energy_meV_per_magnetic_atom": -0.6}, {"order": "parallel spins", "energy_meV_per_magnetic_atom": 0}, {"order": "no moments", "energy_meV_per_magnetic_atom": 3851}]}, "structure": {"cell": {"a": 8.477}, "sites": [["La", "4a", 0, 0, 0], ["Cr", "4b", 0.5, 0.5, 0.5], ["F", "24e", 0.2747, 0, 0]], "relaxed_in": "r²SCAN+U (U = 1 eV on Cr)", "starting_structure": "a calculated one from the Alexandria database"}, "ground_state": {"method": "r²SCAN+U", "program": "dft", "energy_above_hull_meV_per_atom": 85}, "notes_on_the_results": {"notes": ["By their coarse meshes of k-points, the list's energies can be several meV off.", "The lowest orders that were compared lie within 1 meV per magnetic atom of each other, so in this method the crystal would order only below about 10 K, if at all, unless other pairs of spins couple more strongly.", "Spins are opposed in half of the Cr–Cr pairs at 5.99 Å and in all at 8.48 Å. The spins form alternating (111) layers, 4.9 Å apart.", "This is the lowest state found from four collinear starts. The list's distances and energies, per Cr, are from rougher runs with fewer k-points, on the structure relaxed from parallel spins. With the full k-points, and relaxed only where that promised a gain, this state lies 0.6 meV per Cr below parallel spins. Relaxing this order promised next to no gain, so its structure is the one to which the parallel start relaxed. In the list, the state at +3851 is a metal."]}}